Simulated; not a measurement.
{"formula": "Nb7Ru6B8", "space_group": "P6/m", "property": "surface energy and work function", "of": {"face": "(1 1 -2 0)", "termination": "Nb (out of NbB), with Nb at 0.91 Å, B (out of NbB) at 1.28 Å and Ru at 1.47 Å beneath it as cut"}, "method": {"name": "r²SCAN on a slab", "program": "dft", "known_error": "In our r²SCAN tests, work functions were 0.2 eV too low on average and up to 0.7 (37 faces of 16 crystals), and five elements' mean surface energies within 21% of measurement; compounds' are untested."}, "notes": ["The surface stress is rough: in our test on one face of a metal, it went from 0.8 to 1.9 N/m with the mesh and the thickness.", "The cut isn't flat, but goes round some atoms.", "The cut breaks 46.7 Nb–Ru (2.75 to 2.85 Å), 7.8 Nb–B (2.67 Å), 7.8 Ru–B (2.51 Å) and 3.9 Ru–Ru (2.82 Å) bonds per nm², for the two new faces together.", "The slab is bare and stoichiometric. A learned potential (PET-OMat) chose its cut and starting positions, from which r²SCAN relaxed it. A reconstruction may have been missed, and no other thickness was tried."], "caution": "Some of these results are doubtful; see the notes after them.", "structure": {"cell": {"a": 9.548, "c": 3.111}, "sites": [["Nb", "1a", 0, 0, 0], ["Nb", "6j", 0.0863, 0.3629, 0], ["Ru", "6k", 0.1543, 0.6404, 0.5], ["B", "2c", "1/3", "2/3", 0], ["B", "6k", 0.0653, 0.8467, 0.5]], "relaxed_in": "r²SCAN", "starting_structure": "a calculated one from the Materials Project", "slab": {"atoms": 63, "thickness_A": 14.3, "surface_cell": {"a": 3.11, "b": 16.54, "gamma": 90.0}}}, "values": {"surface_energy_J_per_m2": 3.47, "work_function_eV": 3.92, "tensile_surface_stress_averaged_over_directions_N_per_m": 1.7, "outer_atoms_move_out_from_slab_middle_A": {"Nb": -0.3}}, "ground_state": {"method": "r²SCAN", "program": "dft", "energy_above_hull_meV_per_atom": 0, "magnetic_order": "none"}, "notes_on_the_results": {"notes": ["The final run, on a finer mesh than the relaxation's, leaves forces of up to 0.10 eV/Å, so the moves are rough.", "Another cut of this face gives 3.16 J/m²."]}, "run_times": {"this_property": ["The learned potential PET-OMat, first guess at the structure, which DFT may not use (21 atoms): 10 s on 4 vCPUs (AMD EPYC).", "The learned potential PET-OMat, screening and relaxations of candidate slabs, 5 runs: from 56 s (at most 112 atoms, 1 face) to 2.4 min (at most 112 atoms, 10 faces) on 16 vCPUs, summing to 7.4 min.", "r²SCAN relaxation in a fixed cell (42 atoms, 48 k-points, cell with vacuum, 7 steps): 4 s on one H100 GPU.", "r²SCAN relaxation in a fixed cell (63 atoms, 36 k-points, cell with vacuum, 7 steps): 1.8 min on 16 vCPUs (Intel Xeon).", "r²SCAN single point, 2 runs: 2.5 min (21 atoms, 864 k-points) and 4.1 min (42 atoms, 108 k-points, cell with vacuum) on 4 vCPUs.", "r²SCAN single point (63 atoms, 72 k-points, cell with vacuum): 97 s on 16 vCPUs (AMD EPYC).", "r²SCAN single point, 2 runs (21 atoms): 3 s (1,134 k-points) and 4 s (1,008 k-points) on one H100 GPU.", "r²SCAN relaxation in a fixed cell, 2 runs (cell with vacuum, 6 steps): 73 s (63 atoms, 36 k-points) and 3.1 min (84 atoms, 24 k-points) on 16 vCPUs (AMD EPYC).", "r²SCAN single point, 2 runs (cell with vacuum): 81 s (63 atoms, 72 k-points) and 2.3 min (84 atoms, 54 k-points) on 16 vCPUs (AMD EPYC).", "Together these used 5.4 vCPU-hours and 11 s of an H100.", "These runs were for 4 cuts of its faces together."]}}